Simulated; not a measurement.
{"reaction": "Te(SiMe3)2 + HF → Te(SiMe3)F + SiHMe3", "what": "Exchange of SiMe3 in bis(trimethylsilyl)tellurium with HF, in the gas", "ligands": {"SiMe3": "trimethylsilyl"}, "about": "Each species is calculated as one uncharged molecule in vacuum, in its lowest form found, whatever its form in a real solid, liquid or vapour. Molecules are chosen to fill series, and some have never been made.", "series": ["Exchange of X in TeX2 with HF, in the gas", "Exchange of SiMe3 in Te(SiMe3)2 with a co-reactant, in the gas"], "method": {"program": "The DFT code, in Gaussian basis sets, with all electrons and scalar relativity (X2C).", "structures": "Shapes, conformers and spins were searched with the learned potential OrbMol-v2. The lowest few of each spin were then relaxed in PBE0-D3(BJ), which also gave the harmonic vibrations. That used x2c-TZVPPall on C and H, and the energies' basis on other atoms.", "energies": "Single points on those structures, each with a search for lower electronic states, in x2c-TZVPPall (quadruple zeta from K on) with added diffuse functions, and with no counterpoise correction. Open shells are unrestricted, and so is a singlet where that lowers it. Each species has the spin that is lowest in ωB97M-V, which is the main method. ωB97M(2) is a double hybrid.", "CCSD(T)": "On restricted Hartree–Fock orbitals, in x2c-TZVPPall, plus MP2's change on going to x2c-QZVPPall with added diffuse functions. Hf to Hg instead have cc-pwCVTZ-PP and cc-pwCVQZ-PP, with core potentials. The valence is correlated, with any shells just under it, and the rest is frozen. It isn't extrapolated to a complete basis.", "thermal_terms": "An ideal gas at 1 bar, of rigid rotors with PBE0-D3(BJ)'s unscaled harmonic vibrations. The entropy of modes under about 100 cm⁻¹ is damped by Grimme's formula. Only one conformer counts, so entropies and free energies of floppy molecules are rough. All the methods share these terms, and the spin–orbit shift.", "charges_and_bond_orders": "Intrinsic charges and spin populations come from the DFT code's own form of intrinsic atomic orbitals, and bond orders are Wiberg–Mayer indices in similar orbitals.", "spin_orbit_coupling": "Its shift is that of self-consistent two-component PBE0, in a triple-zeta basis with spin–orbit core potentials on heavy atoms. A light degenerate radical has its first-order lowering instead, and a free F, Cl or Br atom has its hydride's shift plus that lowering (an atom's from the DFT code's built-in PBE atom)."}, "check_against_measurements": "This reaction counts as unchecked, as the check had too few cases like it. On 30 measured exchange enthalpies (nearly all the mean, per ligand, of replacing all of a centre's halides, methyls or hydrides with HF or water), ωB97M-V is off by a mean of 5 kJ/mol (11%), and passes the marks that were set beforehand.", "check_of_the_search": "Of 139 random reactions that were searched again, with 2.5 times the effort and other random starts, 0 of 263 species and 2 of 32 saddles came out over 4 kJ/mol lower. The largest fall in a barrier was 41 kJ/mol (13%). The reaction enthalpies moved by a mean of 0.1 kJ/mol (0.04%). That leaves out 1 whose repeat hadn't ended.", "products_less_reactants": {"enthalpy_at_298_K_kJ_per_mol": {"ωB97M-V": 117.9, "PBE0-D3(BJ)": 133.8, "r²SCAN-D4": 117.6, "ωB97M(2)": 124.6, "CCSD(T)": 134.9}, "agreement": "The 5 values agree on its sign. They span 17 kJ/mol, or 15% of ωB97M-V's.", "its_parts_kJ_per_mol": {"ωB97M-V electronic energy": 128.0, "spin–orbit shift": -2.8, "PBE0-D3(BJ) zero-point energy": -3.3, "heating to 298 K": -4.1}, "PBE0-D3(BJ)_entropy_at_298_K_J_per_mol_K": 41, "ωB97M-V_Gibbs_energy_at_1_bar_kJ_per_mol": {"298 K": 106, "500 K": 97, "700 K": 89}, "D3(BJ)_dispersion's_part_of_PBE0's_value_kJ_per_mol": 19.5}, "barrier": {"path": "One step, in the reactant's spin, in which one molecule of the co-reactant binds to the centre, and passes a hydrogen to the leaving ligand's donor atom. No other mechanism was searched, and one may be faster. Any complex of the two reactants isn't calculated here. Where a Lewis acid meets a base such as NH3 or H2O, the barrier from their complex can be higher by 100 kJ/mol or more.", "no_result": "In 32 tries the learned potential OrbMol-v2 found no saddle point that joins these reactants and products. That doesn't show that there is none."}, "species": [{"species": "Te(SiMe3)2", "name": "bis(trimethylsilyl)tellurium", "formula": "C6H18Si2Te", "spin": "singlet", "starts_relaxed": {"by the learned potential": 32, "by DFT, until clearly higher": 1}, "in_PBE0-D3(BJ)": {"bonds_to_the_centre": [{"ligand": "SiMe3", "count": 2, "distances_Å": {"Te–Si": 2.511}, "bond_order": 0.95, "relaxed_force_constant_N_per_m": 154, "ligand's_intrinsic_charge_e": 0.15}], "angles_degrees": {"Si–Te–Si": [99]}, "centre's_charge_e": {"intrinsic": -0.29, "Bader": -1.01}, "dipole_moment_D": 1.97, "highest_filled_level_eV": -5.91, "orbital_gap_eV": 5.57, "zero_point_energy_kJ_per_mol": 587.3, "entropy_at_298_K_J_per_mol_K": 545, "strongest_harmonic_infrared_bands_[cm⁻¹,km/mol]": [[327, 62], [841, 322], [860, 217], [874, 148], [1269, 134]], "atoms_Å": "Te 0.000 0.000 0.000; C -1.888 -3.084 0.132; Si -1.114 -1.944 -1.134; C -2.408 -1.374 -2.361; C 0.265 -2.836 -2.031; H -1.135 -3.439 0.838; H -2.333 -3.952 -0.363; H -2.668 -2.579 0.702; H -1.980 -0.682 -3.087; H -2.806 -2.237 -2.901; H -3.244 -0.876 -1.867; H -0.127 -3.729 -2.526; H 1.048 -3.149 -1.338; H 0.719 -2.195 -2.789; C -2.631 2.255 -1.040; Si -2.047 1.365 0.500; C -3.427 0.303 1.189; C -1.500 2.612 1.784; H -3.496 2.882 -0.808; H -2.918 1.552 -1.823; H -1.839 2.893 -1.436; H -4.267 0.939 1.482; H -3.092 -0.249 2.069; H -3.793 -0.415 0.454; H -1.172 2.115 2.698; H -0.673 3.221 1.413; H -2.328 3.281 2.034"}}, {"species": "HF", "name": "hydrogen fluoride", "formula": "HF", "smiles": "F", "spin": "singlet"}, {"species": "Te(SiMe3)F", "name": "fluoro(trimethylsilyl)tellurium", "formula": "C3H9FSiTe", "spin": "singlet", "starts_relaxed": {"by the learned potential": 24, "by DFT, until clearly higher": 1}, "in_PBE0-D3(BJ)": {"bonds_to_the_centre": [{"ligand": "SiMe3", "count": 1, "distances_Å": {"Te–Si": 2.525}, "bond_order": 0.92, "relaxed_force_constant_N_per_m": 146, "ligand's_intrinsic_charge_e": 0.19}, {"ligand": "F", "count": 1, "distances_Å": {"Te–F": 1.931}, "bond_order": 0.65, "relaxed_force_constant_N_per_m": 341, "ligand's_intrinsic_charge_e": -0.57}], "angles_degrees": {"F–Te–Si": [94]}, "centre's_charge_e": {"intrinsic": 0.39, "Bader": 0.12}, "dipole_moment_D": 3.34, "highest_filled_level_eV": -6.18, "orbital_gap_eV": 3.99, "zero_point_energy_kJ_per_mol": 297.3, "entropy_at_298_K_J_per_mol_K": 428, "strongest_harmonic_infrared_bands_[cm⁻¹,km/mol]": [[595, 68], [757, 28], [861, 263], [869, 72], [1272, 74]], "atoms_Å": "Te 0.000 0.000 0.000; C -3.122 0.906 -1.525; Si -1.297 1.108 -1.862; C -0.835 2.915 -1.925; C -0.759 0.186 -3.400; H -3.380 1.331 -0.553; H -3.708 1.424 -2.289; H -3.407 -0.147 -1.521; H 0.223 3.042 -2.158; H -1.425 3.431 -2.688; H -1.031 3.392 -0.964; H -1.275 0.602 -4.270; H -1.007 -0.875 -3.341; H 0.315 0.283 -3.572; F -0.755 1.134 1.368"}}, {"species": "SiHMe3", "name": "trimethylsilane", "formula": "C3H10Si", "smiles": "C[SiH](C)C", "spin": "singlet"}], "run_times": ["search over shapes, conformers and spins, with the learned potential OrbMol-v2, 4 runs (2 to 27 atoms): 10 to 163 s each on 4 vCPUs (AMD EPYC).", "PBE0-D3(BJ) relaxations and vibrations, in the DFT code (27 atoms): 184 s on 16 vCPUs (AMD EPYC).", "single points in four functionals, with PBE0's charges and bond orders, in the DFT code (27 atoms): 138 s on 16 vCPUs (AMD EPYC).", "PBE0-D3(BJ) relaxations and vibrations, in the DFT code, 2 runs (2 to 14 atoms): 4 to 22 s each on 4 vCPUs (AMD EPYC).", "single points in four functionals, with PBE0's charges and bond orders, in the DFT code, 2 runs (2 to 14 atoms): 9 to 44 s each on 4 vCPUs (AMD EPYC).", "PBE0-D3(BJ) relaxations and vibrations, in the DFT code (15 atoms): 143 s on 8 vCPUs (AMD EPYC).", "single points in four functionals, with PBE0's charges and bond orders, in the DFT code (15 atoms): 159 s on 8 vCPUs (AMD EPYC).", "PBE0 single points without and with spin–orbit coupling, in the DFT code (27 atoms): 40 s on 8 vCPUs (AMD EPYC).", "CCSD(T) in a triple-zeta basis, and MP2 in a quadruple-zeta one, in the DFT code (27 atoms): 31 s on one H200.", "PBE0 single points without and with spin–orbit coupling, in the DFT code, 3 runs (2 to 15 atoms): 3 to 23 s each on 4 vCPUs (AMD EPYC).", "CCSD(T) in a triple-zeta basis, and MP2 in a quadruple-zeta one, in the DFT code (2 atoms): 3 s on 4 vCPUs (AMD EPYC).", "CCSD(T) in a triple-zeta basis, and MP2 in a quadruple-zeta one, in the DFT code, 2 runs (14 to 15 atoms): 29 to 94 s each on 16 vCPUs (AMD EPYC, Intel Xeon).", "search for the saddle point, with the learned potential OrbMol-v2 (29 atoms): 1,014 s on 4 vCPUs (AMD EPYC)."]}